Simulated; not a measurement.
{"conductor": "ZrSi2 (C49)", "space_group": "Cmcm (63)", "shape": "a free-standing wire along [100]", "atoms_in_the_bare_cut's_repeat": "ZrSi2", "nominal_diameter_nm_at_r²SCAN's_lattice": 0.42, "series": ["The wires of ZrSi2 (C49) along [100]"], "about": "The ballistic conductance counts the channels that are open along the current, with the atoms at rest. It's the most that this perfect periodic structure could pass, with ideal contacts, and isn't a resistivity: a real line conducts far less once it's longer than a mean free path, and roughness can scatter its surface's states most.", "method": "Plane-wave PAW DFT in VASP, in r²SCAN, PBEsol and RPBE, at 450 eV, with the datasets Si and Zr_sv, about 11 Å of vacuum and no dipole correction. The structure is r²SCAN's, and in PBEsol and RPBE it's scaled evenly to that method's own bulk volume, without being relaxed again. The self-consistent run, which gives the work function, has a Gaussian smearing of 0.06 eV, and k-points that span 60 Å or more. In its fixed potential we took the bands and their slopes at 88 k-points in r²SCAN, on a mesh that is 8 times as fine near the Fermi level. Our own script then continued each level linearly across its cell of that mesh, found the chemical potential at 300 K, and averaged the number of open channels over the electrons' energies. The bulk's values are calculated likewise, along the same direction. The nominal diameter and cross-section are those of a cylinder that holds the conductor's atoms at the bulk's mean volume for an atom. The excess energy is at 0 K, over as much of the bulk crystal as its atoms make. 1 fΩ m² is 10⁻¹⁵ Ω m², and one quantum is 77.5 µS.", "structure_found_by": "Of the round cuts of about this diameter through the crystal, we took the one that breaks the fewest bonds for its girth and keeps near the formula, by a count of bonds and not by DFT. It keeps r²SCAN's bulk lattice along its axis, in the shortest repeat. PBEsol relaxed all its atoms, both as cut and from a shaken start with no symmetry. The shaken one ended no lower, to within 4 meV, so r²SCAN then relaxed the other. Longer repeats and other packings weren't searched, so it needn't be the lowest form, and a real wire might reconstruct or break up. r²SCAN's relaxation has 0.1 eV of smearing, and k-points that span 80 Å or more. With those it also tried a start with parallel moments. Moments lowered it, but were all under 0.1 μB once it had relaxed again. r²SCAN's final run at that structure had no spin and a conductance along [100] of 1.59 per fΩ m². Another start ended 216 meV lower, with a largest moment of 0.79 μB and a conductance along [100] of 0.806 per fΩ m². We then relaxed it once more, from that other start, with the final run's settings, and with each stage taking the last one's density. It then lay 219 meV below the first of those two states. The results are all at this last structure, where the other methods start from its moments, and take a start from larger ones only if it ends over 3 meV lower. Another magnetic order may be lower still.", "tests": "Our sums gave free electrons' exact conductance within 1% in one, two and three dimensions, but they can miscount at a node or a small gap, usually upwards, unless the mesh there is very fine. Several metals' bulk conductances are within about 1% of those that a second code, our DFT code, gave by another method, and CoSi's and CuAl2's within 3%. A finer mesh moved most tested bulks' by at most about 1%. In six wires, of Cu, Ru, Mo, NiAl, CoSi and NbAs, a cutoff of 600 eV, 5 Å more vacuum or denser k-points in the self-consistent run moved r²SCAN's conductance by at most 1.3%, its excess energy by 0.2% and its work function by 0.09 eV (2%). Two other settings matter more. ", "lab_check": "The conductance hasn't been checked against measurements. The work functions missed our check, on 24 clean faces of ten elements, in films of 1.5 nm or more, against Derry, Kern and Worth's recommended values (as arXiv:1902.07811 quotes them). On average r²SCAN's were 0.28 eV (5.9%) off, PBEsol's 0.20 eV (4.2%) and RPBE's 0.41 eV (8.7%), mostly too low, where our mark was 5%. Their changes between faces were 38 to 43% off, against a mark of 35%, though about 89% had the right sign.", "doubts": ["Some of these results are doubtful; see the notes after them."], "results": {"r²SCAN": {"ballistic_conductance_along": {"[100]": {"in_quanta_of_2e2_over_h": 1.42, "per_area_of_the_cross_section_per_fOhm_m2": 0.807, "the_bulk's_per_fOhm_m2": 0.332, "over_the_bulk's": 2.43, "quanta_with_the_chemical_potential_shifted_by_eV": {"-0.2": 0.978, "-0.1": 1.07, "+0.1": 0.92, "+0.2": 0.587}, "percent_in_the_up_spin": 65, "conductivity_over_the_bulk's_if_all_states_had_one_lifetime": 1.81}}, "density_of_states_at_the_chemical_potential_per_eV_and_atom_of_the_conductor": 0.584, "the_bulk's_density_of_states": 0.206, "work_function_eV": 4.03, "excess_energy_eV_per_atom": 2.191, "excess_energy_per_nominal_surface_J_m2": 2.18, "moments_in_the_atoms'_spheres_muB": {"least": -0.01, "most": 0.81, "sum": 0.8}}, "PBEsol": {"lengths_scaled_by": 0.9918, "ballistic_conductance_along": {"[100]": {"in_quanta_of_2e2_over_h": 1.84, "per_area_of_the_cross_section_per_fOhm_m2": 1.07, "the_bulk's_per_fOhm_m2": 0.34, "over_the_bulk's": 3.13, "quanta_with_the_chemical_potential_shifted_by_eV": {"-0.2": 1.82, "-0.1": 1.53, "+0.1": 1.92, "+0.2": 2.83}, "percent_in_the_up_spin": 73, "conductivity_over_the_bulk's_if_all_states_had_one_lifetime": 2.04}}, "density_of_states_at_the_chemical_potential_per_eV_and_atom_of_the_conductor": 0.969, "the_bulk's_density_of_states": 0.217, "work_function_eV": 3.95, "excess_energy_eV_per_atom": 2.361, "excess_energy_per_nominal_surface_J_m2": 2.39, "moments_in_the_atoms'_spheres_muB": {"least": 0.0, "most": 0.7, "sum": 0.71}, "another_state_of_the_spins": {"from": "the relaxation's own state, so the values above are from larger starting moments", "the_cell's_energy_over_the_state_above_eV": 0.011, "moments_muB": {"least": 0.01, "most": 0.43, "sum": 0.45}, "check": "With k-points that span 150 Å, starting from larger moments lowered the cell by 10.9 meV at best, perhaps in another state. That is over 3 meV, so the lower state is taken.", "conductance_per_area_per_fOhm_m2": {"[100]": 1.22}}}, "RPBE": {"lengths_scaled_by": 1.0066, "ballistic_conductance_along": {"[100]": {"in_quanta_of_2e2_over_h": 1.38, "per_area_of_the_cross_section_per_fOhm_m2": 0.773, "the_bulk's_per_fOhm_m2": 0.341, "over_the_bulk's": 2.26, "quanta_with_the_chemical_potential_shifted_by_eV": {"-0.2": 1.75, "-0.1": 1.49, "+0.1": 1.82, "+0.2": 2.27}, "percent_in_the_up_spin": 63, "conductivity_over_the_bulk's_if_all_states_had_one_lifetime": 1.7}}, "density_of_states_at_the_chemical_potential_per_eV_and_atom_of_the_conductor": 0.753, "the_bulk's_density_of_states": 0.232, "work_function_eV": 3.86, "excess_energy_eV_per_atom": 1.954, "excess_energy_per_nominal_surface_J_m2": 1.92, "moments_in_the_atoms'_spheres_muB": {"least": -0.01, "most": 0.73, "sum": 0.73}, "another_state_of_the_spins": {"from": "the relaxation's own state, so the values above are from larger starting moments", "the_cell's_energy_over_the_state_above_eV": 0.03, "moments_muB": {"least": 0.01, "most": 0.45, "sum": 0.47}, "check": "With k-points that span 150 Å, starting from larger moments lowered the cell by 31.61 meV at best, perhaps in another state. That is over 3 meV, so the lower state is taken.", "conductance_per_area_per_fOhm_m2": {"[100]": 1.02}}}, "PBEsol+SOC": {"no_result": "It's magnetic in PBEsol, and we added spin–orbit coupling only where there are no moments."}}, "agreement_on_the_conductance_per_area": {"[100]": {"range_across_methods_as_percent_of_their_mean": 33, "it_is": "above the bulk's in every method"}}, "inside_the_wire": {"about": "In r²SCAN. The shares of the conductance along [100] weigh each state by its projections on the atoms' spheres, which favour d orbitals.", "a_bond_joins_atoms_of_the_ideal_cut_within_A": 3.27, "percent_of_the_bulk's_bonds_lost": 62, "mean_change_in_a_bond's_length_percent": -8.9, "widest_distance_across_between_nuclei_A": 2.7, "percent_of_atoms_that_lost_a_bond": 100, "percent_of_the_conductance_on_those": 100}, "structure_in_r²SCAN": {"repeat_A": [[3.689, 0.0, 0.0]], "currents'_directions": {"[100]": [1.0, 0.0, 0.0]}, "atoms_A": [["Zr", 0.0, 2.812, 4.818], ["Si", 1.844, 3.229, 6.558], ["Si", 0.0, 4.534, 6.941]], "their_moments_muB": [0.81, -0.01, 0.0]}, "notes_on_the_results": {"doubts": ["It has moments in r²SCAN, unlike the bulk in these runs. r²SCAN tends to overestimate a metal's moments, so they may be too large or spurious.", "In r²SCAN two starts ended in different states of the spins, and this is the lowest that we found.", "In PBEsol and RPBE two starts ended in different states of the spins. "]}, "run_times": ["r²SCAN relaxation of a bulk crystal, in VASP, 2 runs (6 atoms): 143 to 250 s each on 16 vCPUs (AMD EPYC, Intel Xeon).", "r²SCAN bands of a bulk crystal, in VASP (6 atoms): 4,991 s on 32 vCPUs (AMD EPYC).", "PBEsol relaxation of a bulk crystal, in VASP, 2 runs (6 atoms): 55 to 274 s each on 16 vCPUs (AMD EPYC, Intel Xeon).", "PBEsol bands of a bulk crystal, in VASP (6 atoms): 1,603 s on 32 vCPUs (Intel Xeon).", "RPBE relaxation of a bulk crystal, in VASP, 2 runs (6 atoms): 57 to 218 s each on 16 vCPUs (AMD EPYC, Intel Xeon).", "RPBE bands of a bulk crystal, in VASP (6 atoms): 1,637 s on 32 vCPUs (AMD EPYC).", "PBEsol bands with spin–orbit coupling of a bulk crystal, in VASP (6 atoms): 8,973 s on 32 vCPUs (Intel Xeon).", "PBEsol relaxation of a wire, in VASP, 2 runs (3 atoms): 40 to 42 s each on 16 vCPUs (AMD EPYC, Intel Xeon).", "r²SCAN relaxation of a wire, in VASP, 2 runs (3 atoms): 56 to 293 s each on 16 vCPUs (AMD EPYC).", "r²SCAN single point of a wire, in VASP, 2 runs (3 atoms): 194 to 199 s each on 16 vCPUs (AMD EPYC).", "r²SCAN bands of a wire, in VASP, 2 runs (3 atoms): 161 to 432 s each on 16 vCPUs (AMD EPYC, Intel Xeon).", "r²SCAN single point of a bulk crystal, in VASP (6 atoms): 413 s on 16 vCPUs (AMD EPYC).", "PBEsol bands of a wire, in VASP, 3 runs (3 atoms): 84 to 210 s each on 16 vCPUs (AMD EPYC).", "PBEsol single point of a bulk crystal, in VASP (6 atoms): 188 s on 16 vCPUs (AMD EPYC).", "RPBE bands of a wire, in VASP, 3 runs (3 atoms): 115 to 196 s each on 16 vCPUs (AMD EPYC, Intel Xeon).", "RPBE single point of a bulk crystal, in VASP (6 atoms): 163 s on 16 vCPUs (AMD EPYC).", "PBEsol bands with spin–orbit coupling of a wire, in VASP (3 atoms): 323 s on 16 vCPUs (AMD EPYC).", "r²SCAN relaxation and then bands of a wire, in VASP (3 atoms): 1,044 s on 16 vCPUs (AMD EPYC).", "PBEsol single point of a wire, in VASP, 4 runs (3 atoms): 53 to 237 s each on 16 vCPUs (AMD EPYC, Intel Xeon).", "RPBE single point of a wire, in VASP, 4 runs (3 atoms): 41 to 178 s each on 16 vCPUs (AMD EPYC, Intel Xeon)."]}